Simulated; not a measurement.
{"formula": "Mg4Au2Ga5", "space_group": "P2/m", "property": "Bader charges", "method": {"name": "r²SCAN, with Bader's analysis of the density", "program": "our DFT code", "known_error": "In our tests on over 100 crystals, our DFT code's and VASP's mean charges of an element differed by 0.01 e in the median, and by about 0.3 e at most, in perchlorates, where our DFT code's match a calculation with all the electrons."}, "notes": ["Sites are numbered by element in the order of the structure's list, and are given only where an element's atoms differ by 0.05 e or more.", "A Bader charge is not an oxidation state: in a salt it's usually smaller, and in an alloy it also counts how the atoms share the space.", "Our own script averages the atoms' charges, and gives any maximum of the density on a bond between two like atoms of a non-metal or metalloid to those atoms.", "Electrons between the atoms, as in an electride, count as an atom's unless the density has a maximum there.", "The values leave out spin–orbit coupling."], "structure": {"cell": {"a": 6.878, "b": 3.218, "c": 9.12, "beta": 94.54}, "sites": [["Mg", "2m", 0.2372, 0, 0.5526], ["Mg", "2m", 0.3264, 0, 0.1115], ["Au", "2n", 0.4294, 0.5, 0.3514], ["Ga", "1b", 0, 0.5, 0], ["Ga", "2n", 0.0479, 0.5, 0.2992], ["Ga", "2n", 0.3095, 0.5, 0.8422]], "relaxed_in": "r²SCAN", "starting_structure": "a calculated one from the Alexandria database"}, "values": {"mean_charges_e": {"Mg": 1.59, "Au": -1.54, "Ga": -0.65}, "charges_of_unlike_sites_e": {"Ga1": -0.72, "Ga2": -0.66, "Ga3": -0.62}, "mean_basin_volumes_Å3": {"Mg": 6.3, "Au": 27.8, "Ga": 24.1}}, "ground_state": {"method": "r²SCAN", "program": "our DFT code", "energy_above_hull_meV_per_atom": 54, "magnetic_order": "none"}, "run_times": {"this_property": ["Our DFT code, r²SCAN single point with Bader charges (11 atoms, 440 k-points): 18 s on 16 vCPUs (AMD EPYC)."]}}